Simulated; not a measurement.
{"formula": "GaAlAs2", "space_group": "R3m", "property": "point defect", "of": {"defect": "O on As's site", "site": ["As", "3a", 0, 0, 0.125]}, "method": {"name": "r²SCAN supercell at one k-point, searched from several starting structures in PBEsol, corrected for its size, and set against HSE06's band edges", "program": "VASP 6.6.1, with our DFT code for the band edges and the permittivity, and pydefect 0.10.1 for the correction", "known_error": "Twenty donors' levels were 0.15 eV from measured ones on average, but the seven deeper than 0.1 eV were 0.4 off and the worst 1.4; formation energies were 0.5 eV off for Schottky and Frenkel pairs, nearly all in halides, and a like calculation of neutral oxygen vacancies was 0.8 eV off."}, "notes": ["O₂ is taken as no richer than at 1000 K and 1 bar, and all else is at 0 K.", "Only the nearest neighbours are listed, so longer bonds may be left out.", "The remaining notes are on the crystal's structure and ground state.", "The gap in r²SCAN is typically 20 to 30% too narrow, by our tests."], "structure": {"cell": {"a": 4.012, "c": 19.652}, "sites": [["Ga", "3a", 0, 0, 0], ["Al", "3a", 0, 0, 0.4995], ["As", "3a", 0, 0, 0.125], ["As", "3a", 0, 0, 0.6247]], "relaxed_in": "r²SCAN", "starting_structure": "a calculated one from the Materials Project"}, "values": {"host_band_gap_eV": 1.72, "stable_charges": [1, -1], "further_charges_may_be_stable": true, "transition_levels": [{"charges": "+1/-1", "above_valence_band_eV": 1.1, "below_conduction_band_eV": 0.61}], "formation_energy_with_fermi_level_at_valence_band_top_eV": {"+1": 1.8, "0": 2.94, "-1": 4.01}, "formation_energy_with_fermi_level_in_mid_gap_eV": 2.66, "growth_for_these_energies": {"favours_the_defect": "most", "chemical_potentials_from_elements_at_0_K_eV": {"O": -5.28, "As": -0.91}, "in_equilibrium_with": ["elemental Ga", "solid GaAs from the Materials Project", "solid Al₂O₃ from the Materials Project"]}, "capture_of_a_carrier": {"charge_before": -1, "captures": "hole", "zero_phonon_line_eV": 1.07, "relaxation_energy_eV": 0.66, "mean_phonon_energy_meV": 13, "huang_rhys_factor": 52.2, "classical_barrier_to_nonradiative_capture_eV": 0.06, "emission_peak_if_radiative_eV": null, "emission_width_at_300_K_eV": null}}, "ground_state": {"method": "r²SCAN", "program": "our DFT code", "energy_above_hull_meV_per_atom": 3, "magnetic_order": "none"}, "notes_on_the_results": {"notes": ["Charges from +1 to −1 were calculated, in a supercell of 48 atoms whose images lie 10.6 Å apart. There, at one mean-value k-point, away from Γ, VASP relaxed ten defect structures with PBEsol, and then, with r²SCAN, the best at each charge that the defect held. A relaxation stops, often at its first step in the second functional, once it is predicted to gain under 4 meV more in the first or 8 meV in the second, and that gain is counted. One that runs out of steps may have up to 50 meV left. The size correction (after Kumagai and Oba) uses a static permittivity of 11.7 to 11.8 by axis. Of two sites it is on the one that is lowest at a charge of +1, by 0.94 eV in PBEsol. Its other charges were started only there, and on another site its levels may differ.", "Aligned by the mean electrostatic potential, HSE06's valence-band top lies 0.20 eV below r²SCAN's, and its conduction-band bottom 0.19 eV above r²SCAN's, whose gap is 1.32 eV with the supercell's settings. Unless it is said below, a deep level stays put while those edges move, so its depth changes by that edge's shift.", "The level (+1/−1) takes more than one electron at once, but there the charge 0 lies 0.03 eV higher, so near that a negative U isn't shown.", "At a charge of +1, it has 3 Al at 1.93 Å, where As had 3 Al at 2.45 Å and 1 Ga at 2.46 Å (of which 1 Ga is now 3.55 Å away), and lies 0.6 Å off the site. At a charge of −1, it has 3 Al at 1.85 to 2.00 Å, where As had 3 Al at 2.45 Å and 1 Ga at 2.46 Å (of which 1 Ga is now 3.02 Å away), and lies 0.9 Å off the site, and one Al atom has moved 0.8 Å towards the defect's site.", "These energies put the crystal 3 meV per atom above its competing phases of other formulas, which is within the functional's error, so it is taken as level with them, which narrows the chemical potentials' range or fixes them.", "At a charge of −1 the defect can capture a hole from the valence-band top, which frees 1.07 eV. The atoms then move, by 7.7 amu^½ Å in mass-weighted distance, and give 0.66 eV to phonons, so the emission peaks at 0.41 eV. Of that relaxation, 0.02 eV is the correction for the cell's size, mostly for the ions' polarisation beyond it. The motion and its forces are only those within the cell. By the forces that set off that motion, the phonons' mean energy is 13 meV, and so the Huang–Rhys factor is 52. That makes the band 0.22 eV wide at half its height in the cold, and 0.44 eV at 300 K. The two states' parabolas cross 0.06 eV up, which is the classical barrier to capture without light. Any error in HSE06's gap passes into these energies. This capture is at the level (0/−1), 1.07 eV above the valence-band top and 0.64 eV below the conduction-band bottom. That isn't among the levels above, since the state at a charge of 0 misses being stable by 0.03 eV where it comes nearest. In that state, with one unpaired electron and 47% of the atoms' spin on one Ga, it has 3 Al at 1.92 Å, where As had 3 Al at 2.45 Å and 1 Ga at 2.46 Å (of which 1 Ga is now 3.17 Å away), and lies 0.7 Å off the site. Stiff modes rule the phonons' mean energy, so the Huang–Rhys factor is a lower bound. By these energies so much of what the capture frees goes to phonons that it would hardly give light, so its peak and width are only for information. In our tests in GaN, this method's emission peaks were 0.15 to 0.9 eV too low."]}, "run_times": {"this_property": ["Our DFT code, r²SCAN single point (4 atoms, 108 k-points): 4 s on 4 vCPUs (AMD EPYC).", "Our DFT code, HSE06 single point with band energies (4 atoms, 196 k-points, bands at 1 k-point): 27 s on 16 vCPUs (AMD EPYC).", "Our DFT code, r²SCAN single point with band energies (4 atoms, 196 k-points, bands at 4 k-points): 8 s on 4 vCPUs (AMD EPYC).", "Our DFT code, r²SCAN DFPT Γ-point phonons, permittivity and Born charges with their ground state (4 atoms, 256 k-points, 864-point k-mesh for the density and further k-points of its own for the field's response): 47 s on 4 vCPUs (AMD EPYC 9R45).", "pydefect, finite-size charge corrections, 13 runs: 2 to 3 s each on 4 vCPUs, summing to 27 s.", "Its runs, timed or not, include those on the perfect crystal, and any on an element, but not those behind its hull of competing phases."]}}